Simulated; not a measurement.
{"formula": "V4O7", "space_group": "P-1", "property": "the paramagnet's gap, local moments and mass enhancement, from its d electrons' repulsion", "method": {"name": "DFT+DMFT, starting from the crystal as relaxed in r²SCAN+U (U = 1 eV on V)", "program": "w2dynamics 1.1.5; Quantum ESPRESSO 7.5; TRIQS 4.0.2", "settings": {"double_counting": "following", "kelvin": 600, "anion_u": true}, "run_in": "r²SCAN+DMFT at 600 K", "by_quantity": ["band gap: r²SCAN+DMFT at 600 K, paramagnetic"], "in_general": "Dynamical mean-field theory solves open d shells' density–density repulsion by quantum Monte Carlo, without magnetic order, spin–orbit coupling or correlations between atoms. It starts from DFT, with a fixed U lowering anions' p levels. U is from linear response (±0.5 eV), and J 70% of the atom's. Gaps are mostly within 1 eV of measurement (Fe₂O₃'s is nearly doubled), γ within about threefold. Some Mott insulators stay metallic. Its bands are r²SCAN's, or PBEsol's if that loop fails, lets a d count run away or loses a high spin. In our tests, whose pseudopotentials kept their model core charges, its gaps on r²SCAN's and PBEsol's bands differed by up to about 0.8 eV, either way. On r²SCAN's bands with those pseudopotentials, over a third of the high-spin oxides of Mn, Fe and Co didn't settle, and so got no values. On PBEsol's, the fluoride MnF₂'s gap is 2 to 4 eV too narrow. Quantum ESPRESSO gives the bands and U. TRIQS gives the orbitals and lattice sums, and w2dynamics the Monte Carlo, which TRIQS repeats. Our own scripts run the loop, fit the self-energy, and derive gaps, masses and γ.", "caveats": ["A broad band may give none, though it holds many states. The gap is found from a self-energy that is continued from imaginary frequencies, so gaps that differ by under about 0.4 eV may differ only by noise.", "Hund's coupling, the double counting and the use of a U on anions were chosen here to suit measured gaps, masses and heat capacities, perhaps including this crystal's."]}, "values": {"paramagnet's_state_by_DMFT_(insulator_semimetal_bad_metal_damped_metal_or_Fermi_liquid)": "insulator", "paramagnet's_gap_by_DMFT_in_eV": 0.5, "magnetic_ions'_share_of_the_states_at_the_poorer_edge_of_the_gap_by_DMFT_taken_as_0_if_there_is_no_gap_or_a_wide_band_sets_it_in_%": 43, "mass_enhancement_by_DMFT": null, "electronic_heat_capacity_coefficient_γ_by_DMFT_per_formula_unit_in_mJ/(mol_K²)": null, "paramagnet's_largest_lasting_local_moment_along_one_axis_by_DMFT_in_μB": 1.9, "largest_instantaneous_local_moment_along_one_axis_by_DMFT_in_μB": 2.17}, "structure": {"cell": {"a": 5.553, "b": 6.854, "c": 6.966, "alpha": 63.31, "beta": 71.54, "gamma": 76.48}, "sites": [["V", "2i", 0.193, 0.0972, 0.2565], ["V", "2i", 0.1868, 0.102, 0.7542], ["V", "2i", 0.2754, 0.6319, 0.5925], ["V", "2i", 0.2776, 0.6259, 0.0893], ["O", "2i", 0.03, 0.1689, 0.0155], ["O", "2i", 0.0852, 0.4001, 0.2513], ["O", "2i", 0.1656, 0.7726, 0.302], ["O", "2i", 0.2008, 0.944, 0.5727], ["O", "2i", 0.3576, 0.3294, 0.5929], ["O", "2i", 0.4041, 0.525, 0.8496], ["O", "2i", 0.4528, 0.8902, 0.8708]], "relaxed_in": "r²SCAN+U (U = 1 eV on V)", "starting_structure": "a measured one from the Crystallography Open Database"}, "notes_on_the_results": {"notes": ["DFT+DMFT of the paramagnet at 600 K, by w2dynamics and TRIQS on Quantum ESPRESSO's r²SCAN bands without spin (with a GGA's pseudopotentials, remade without their model core charges). The p levels are lowered by a fixed U, from linear response in other compounds: 8 eV on O. The d shells have U from linear response in PBEsol and J at 70% of the free atom's: 5.9 and 0.64 eV for V1; 6.0 and 0.64 eV for V2; 5.9 and 0.64 eV for V3; 5.9 and 0.64 eV for V4. A first loop didn't settle, and this is a second with other random numbers.", "The paramagnet is an insulator, with a gap of 0.5 eV, where the bands have none. In their nearest 0.5 eV, the main bodies of states are 19% V1 d, 37% V2 d, 10% V3 d and 24% V4 d on the filled side and 22% V1 d, 23% V2 d, 27% V3 d and 20% V4 d on the empty one.", "V1's d shell holds 2.92 electrons with its share of the bonds (2.88 in the bands), and that number fluctuates by ±0.78. Electrons in each orbital, lowest level first (x lies along a, and z at right angles to a and b): t₂g (dyz) 1.02; t₂g 1.03; t₂g 0.24; eg 0.29; eg 0.33.", "V1's moment is 2.17 μB at any instant, as a root mean square along one axis, and 1.94 μB of that lasts rather than being screened. Its d states peak at about −6.2, −1.2, +0.4, +2.0 and +3.1 eV from the middle of the gap.", "V2's d shell holds 2.30 electrons with its share of the bonds (2.81 in the bands), and that number fluctuates by ±0.86. Electrons in each orbital, lowest level first: t₂g 1.01; t₂g 0.24; t₂g 0.28; eg 0.35; eg 0.40.", "V2's moment is 1.48 μB at any instant, as a root mean square along one axis, and 0.95 μB of that lasts rather than being screened. Its d states peak at about −6.4, −0.5, +1.2 and +2.9 eV from the middle of the gap.", "V3's d shell holds 2.87 electrons with its share of the bonds (2.87 in the bands), and that number fluctuates by ±0.78. Electrons in each orbital, lowest level first: t₂g 1.03; t₂g 1.01; t₂g 0.19; eg 0.29; eg 0.36.", "V3's moment is 2.14 μB at any instant, as a root mean square along one axis, and 1.92 μB of that lasts rather than being screened. Its d states peak at about −6.5, −1.2, +0.5, +2.1 and +3.8 eV from the middle of the gap.", "V4's d shell holds 2.25 electrons with its share of the bonds (2.78 in the bands), and that number fluctuates by ±0.85. Electrons in each orbital, lowest level first: t₂g 1.00; t₂g 0.24; t₂g 0.24; eg 0.35; eg 0.43.", "V4's moment is 1.46 μB at any instant, as a root mean square along one axis, and 0.96 μB of that lasts rather than being screened. Its d states peak at about −6.4, −0.4, +1.6 and +3.8 eV from the middle of the gap. Peaks that lie over 1 eV away are rough, and may merge. A broad band may give none, though it holds many states. The gap is found from a self-energy that is continued from imaginary frequencies, so gaps that differ by under about 0.4 eV may differ only by noise."]}, "run_times": {"this_calculation": ["Quantum ESPRESSO, DFPT@PBEsol linear-response Hubbard U with its ground state (22 atoms, 4 perturbed atoms, coarse k- and q-meshes): 55 min on 16 vCPUs (AMD EPYC)."]}}